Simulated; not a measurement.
{"about": "The threshold displacement energy is the least kinetic energy that one atom of a crystal has to be given for a defect to be left behind. It decides which ions and electrons damage the crystal in plasma etching, ion implantation and electron microscopy, and it depends strongly on the direction of the kick.", "case": "N, bonded to 4 B, in BN (zinc blende structure), kicked in one direction (about 3° off [1 0 0], 52° from pointing at a bonded neighbour)", "series": ["Displacing N, bonded to 4 B, in BN (zinc blende structure), as the kick's direction (indexed in cubic axes) changes", "Displacing an atom X, bonded to 4 A, in crystals AX of the zinc blende structure, with the kick's direction fixed (about 3° off [1 0 0], 52° from pointing at a bonded neighbour), as the crystal changes"], "method": "Born–Oppenheimer molecular dynamics in r²SCAN, in VASP (plane waves to 400 eV, the PAW files B_GW, N_GW_new, the Γ point alone, no spin, and Gaussian smearing of 0.1 eV), in a cell of 184 atoms at the lattice constants of r²SCAN. One atom of the relaxed crystal is given the kick, and our own velocity Verlet integrator moves the atoms on VASP's forces. Friction on the half of the atoms that lie farthest from the kick stands in for the rest of the crystal. A trajectory ends once every atom is back on a site of its own element, though not necessarily its first one, or once the damage has stopped changing. What is left is then relaxed, and counts as damage if an atom is still out of place and the cell lies over 0.5 eV above the perfect one. The kick is raised in strides of 20%, or more while no atom gets far, and the first stride that leaves damage is halved. Where an atom first went over 1.8 bonds and came back, at under two thirds of the threshold, the kicks 9.5% on either side are tried too.", "limits": "The nuclei are classical and start at rest, with no thermal or zero-point motion, which would blur the threshold. The electrons stay in their lowest state without spin, so excited states and doping play no part. The cell as a whole is neutral, though a vacancy and an interstitial in it can take opposite charges. Damage counts as lasting if it's still there at the end, however small the barrier to its healing, so much of it may not survive at room temperature. A stronger kick doesn't always leave more damage, and a narrow window of damage can be missed between the kicks that were tried, or below them.", "tests_of_the_method": "The cell's size, the friction and the rules for ending a trajectory were tested without DFT, on 180 thresholds in eight classical models of Si, diamond, SiC, GaN, CdTe, quartz and MgO, against longer runs in cells of about 4,000 atoms with no friction, and with the damage relaxed in both. Of the thresholds for any damage, 60% were the same and 86% within 20%, but 8% differed by over a factor of 1.5, and those for a vacancy and an interstitial did about as well. In the same models a search in steps of 9.5% found a lower window of damage in a tenth of the cases, a median 30% lower. The PAW files' errors at short range are from two free atoms' energy in r²SCAN, in VASP at 400 eV, less that with all electrons, in PySCF. Of 24 relaxed vacancy–interstitial pairs that were drawn at random (in Al2O3, AlN, GaAs, Ge, MgO, Si3N4, SiC, SiGe, SiO2), and run for 0.5 ps at about 250 K, 24 lasted. ", "lab_check": "In tetrahedral semiconductors this method passed its check against measurements. It sets r²SCAN's least threshold for a vacancy and an interstitial, over 10 to 16 directions, against one study's least threshold for each atom, as measured by irradiation with electrons: Si in Si, 10.4 against 12.9 eV (−19%, Loferski and Rappaport, Phys. Rev. 111, 432 (1958)); Ge in Ge, 9.52 against 14.5 eV (−34%, Loferski and Rappaport, Phys. Rev. 111, 432 (1958)); C in diamond, 31.1 against 35 eV (−11%, Phys. Rev. B 14, 3690 (1976)); C in SiC (3C), 18 against 21 eV (−14%, Limoge, C. R. Physique 9, 370 (2008)); As in GaAs, 10.4 against 10 eV (+4%, Barry et al., IEEE Trans. Nucl. Sci. 37, 1726 (1990)); P in InP, 10.4 against 8 eV (+30%, Massarani and Bourgoin, Phys. Rev. B 34, 2470 (1986)); Ga in GaN, 23.7 against 19 eV (+25%, IEEE Trans. Nucl. Sci. (2002)). The median error is 19%, against a pass mark of 25%. Of the 13 pairs whose measured values differ by a factor of 1.5 or more, 11 are in the right order, against a mark of 80%, and the error in their log ratios is 32% of those ratios' size, against a mark of 50%. Our rule for an empty site was changed after InP's first results had been seen. That is 7 of the 14 atoms that were planned, and the rest were left out for their cost and their little use in chips. Indium in InP wasn't among them, as its two measurements disagree (3 to 4 eV, and 6.7), but our 10.4 eV is at least 55% over both, and with 6.7 the pairs' order would just miss its mark. Our damage may be among any element and has to last only a picosecond or less, whereas a measurement is put down to one element, and sees only defects that last far longer.", "crystal_in_r²SCAN": {"name": "BN (zinc blende structure)", "axes_in_which_directions_are_indexed_Å": {"a": [3.609, 0.0, 0.0], "b": [0.0, 3.609, 0.0], "c": [0.0, 0.0, 3.609]}, "volume_per_atom_Å³": 5.88, "masses_Da": {"B": 10.81, "N": 14.01}, "shortest_distance_between_the_supercell's_images_Å": 11.1, "the_struck_atom's_bonds_Å": {"B": [1.56, 1.56, 1.56, 1.56]}, "the_struck_atom's_Bader_charge": -2.19, "mean_Bader_charges": {"B": 2.19, "N": -2.19}}, "direction": {"name": "about 3° off [1 0 0], 52° from pointing at a bonded neighbour", "unit_vector": [0.999, 0.005, -0.052], "atoms_near_its_line": [{"element": "B", "ahead_Å": 0.85, "aside_Å": 1.31}, {"element": "B", "ahead_Å": 0.95, "aside_Å": 1.24}, {"element": "B", "ahead_Å": 2.66, "aside_Å": 1.37}, {"element": "B", "ahead_Å": 2.75, "aside_Å": 1.19}, {"element": "N", "ahead_Å": 3.6, "aside_Å": 0.19}, {"element": "B", "ahead_Å": 4.45, "aside_Å": 1.47}, {"element": "B", "ahead_Å": 4.56, "aside_Å": 1.1}]}, "threshold_displacement_energy_in_r²SCAN": {"for_any_lasting_damage": {"eV": 28.4, "between_eV": [27.1, 29.7]}, "for_a_vacancy_and_an_interstitial": {"eV": 28.4, "between_eV": [27.1, 29.7]}, "about": "Each is the middle of the two kicks that it lies between. The second needs an empty site: one that is left over when as many sites as possible are each given an atom of their own, within 0.8 of their shortest bond, or 0.65 for an atom of another element that has a nearer site. The second is usually sought up to three times the first, or 153 eV. The first also counts switched bonds and swapped atoms, if they cost over 0.5 eV. Either counts damage among any of the crystal's elements, and not only the struck one."}, "kicks_tried_in_r²SCAN": [{"kick_eV": 11.9, "outcome": "no damage: the crystal healed", "farthest_move_of_the_struck_atom_Å": 0.95, "most_kinetic_energy_of_another_atom_eV": 0.9, "fs": 43, "steps": 30, "drift_in_energy_as_percent_of_the_kick": 0.0}, {"kick_eV": 17.2, "outcome": "no damage: the crystal healed", "farthest_move_of_the_struck_atom_Å": 1.24, "most_kinetic_energy_of_another_atom_eV": 1.1, "fs": 50, "steps": 37, "drift_in_energy_as_percent_of_the_kick": 0.0}, {"kick_eV": 20.6, "outcome": "no damage: the crystal healed", "farthest_move_of_the_struck_atom_Å": 1.48, "most_kinetic_energy_of_another_atom_eV": 2.9, "fs": 60, "steps": 42, "drift_in_energy_as_percent_of_the_kick": -0.2}, {"kick_eV": 24.8, "outcome": "no damage: the crystal healed", "farthest_move_of_the_struck_atom_Å": 1.88, "most_kinetic_energy_of_another_atom_eV": 2.0, "fs": 86, "steps": 63, "drift_in_energy_as_percent_of_the_kick": -0.3}, {"kick_eV": 27.1, "outcome": "no damage: the crystal healed", "farthest_move_of_the_struck_atom_Å": 2.1, "most_kinetic_energy_of_another_atom_eV": 1.7, "fs": 92, "steps": 70, "drift_in_energy_as_percent_of_the_kick": -0.2}, {"kick_eV": 29.7, "outcome": "damage (empty sites: 1 N; atoms between sites or sharing one: 2 N)", "farthest_move_of_the_struck_atom_Å": 3.25, "most_kinetic_energy_of_another_atom_eV": 1.7, "stored_energy_eV": 15.45, "fs": 156, "steps": 82, "drift_in_energy_as_percent_of_the_kick": -0.5}], "course_of_the_weakest_damaging_kick_in_r²SCAN": {"kick_eV": 29.7, "columns": ["fs", "the struck atom's distance from its site, Å", "its kinetic energy, eV", "the cell's potential energy, eV"], "rows": [[2.78, 0.55, 24.65, 5.01], [3.92, 0.75, 21.11, 8.37], [5.13, 0.94, 17.51, 11.58], [7.83, 1.32, 11.38, 16.54], [12.1, 1.79, 6.04, 20.67], [17.83, 2.19, 2.33, 22.87], [26.95, 2.61, 1.31, 24.34], [39.63, 3.02, 0.2, 22.59], [58.65, 3.25, 0.06, 22.39], [87.87, 2.73, 0.03, 21.83], [131.21, 3.04, 0.35, 21.59]], "highest_potential_energy": {"eV": 24.62, "as_percent_of_the_kick": 83, "fs": 65.5, "the_struck_atom's_distance_from_its_site_Å": 3.16}, "most_kinetic_energy_of_another_atom": {"element": "N", "eV": 1.69, "fs": 73.1}, "closest_approaches_Å": {"B–B": 2.25, "B–N": 1.2, "N–N": 1.18}, "error_of_the_PAW_files_for_two_free_atoms_that_close_as_percent_of_the_kick": {"B–N": 0.0, "N–N": 0.3}}, "what_it_leaves_in_r²SCAN": {"kick_eV": 29.7, "the_struck_atom_ends": "sharing a site of N with an atom of N, 3.0 Å from its start", "empty_sites": [{"element": "N", "from_the_struck_atom's_site_Å": 0.0}], "atoms_out_of_place": 2, "those_atoms": [{"atom": "the struck N (number 1)", "moved_Å": 2.96, "nearest_site": "N", "from_that_site_Å": 0.65, "from_the_nearest_empty_site_or_its_periodic_image_Å": 2.96, "shares_that_site_with_number": 25, "neighbours_Å": [["N", 1.31], ["B", 1.38], ["B", 1.39]]}, {"atom": "another N (number 25)", "moved_Å": 0.66, "nearest_site": "N", "from_that_site_Å": 0.66, "from_the_nearest_empty_site_or_its_periodic_image_Å": 4.27, "shares_that_site_with_number": 1, "neighbours_Å": [["N", 1.31], ["B", 1.39], ["B", 1.39]]}], "atoms_that_took_a_like_atom's_site": 0, "stored_energy_eV": 15.45, "stored_as_percent_of_the_kick": 52}, "energies_by_method": {"about": "Single points in VASP, without spin, on the r²SCAN structures from the kick of 29.7 eV, each less the perfect cell's energy in the same method. They show how far the methods agree on the energies behind the threshold, and aren't thresholds themselves.", "potential_energy_of_its_highest_frame": {"r²SCAN": {"eV": 24.62}, "PBEsol": {"eV": 23.46, "percent_over_r²SCAN": -4.7}, "RPBE": {"eV": 23.91, "percent_over_r²SCAN": -2.9}, "HSE06": {"eV": 24.7, "percent_over_r²SCAN": 0.3}, "with_other_settings": {"r²SCAN on four k-points": {"eV": 24.69, "percent_over_r²SCAN": 0.3}, "r²SCAN at 900 eV, with the PAW files B_h_GW, N_h_GW": {"eV": 24.75, "percent_over_r²SCAN": 0.5}}, "the_methods_agree_on_its_sign": true}, "energy_stored_in_the_relaxed_damage": {"r²SCAN": {"eV": 15.45}, "PBEsol": {"eV": 14.84, "percent_over_r²SCAN": -3.9}, "RPBE": {"eV": 15.26, "percent_over_r²SCAN": -1.2}, "HSE06": {"eV": 15.38, "percent_over_r²SCAN": -0.4}, "with_other_settings": {"r²SCAN on four k-points": {"eV": 15.47, "percent_over_r²SCAN": 0.1}, "r²SCAN at 900 eV, with the PAW files B_h_GW, N_h_GW": {"eV": 15.5, "percent_over_r²SCAN": 0.3}}, "the_methods_agree_on_its_sign": true}, "spin": "In r²SCAN, a start from parallel moments on the atoms around the damage finds no lower state with spin."}, "projectiles_from_r²SCAN's_threshold_for_any_damage": {"about": "The least energy with which each could hand a free atom of this element 28.4 eV, in one head-on collision. These aren't a real ion's thresholds: it loses energy on its way in and pushes on several atoms at once, but in a compound can hand on more by way of another element's atom.", "ions_eV": {"H": 113.0, "He": 41.1, "B": 28.9, "F": 29.1, "Ar": 36.9, "As": 53.5, "Xe": 81.5}, "electron_keV": 157.0}, "structures": {"about": "Lengths are in Å, positions are Cartesian, and atoms are counted from 0.", "primitive_cell": {"symbols": ["B", "N"], "cell": [[0.0, 1.8044, 1.8044], [1.8044, 0.0, 1.8044], [1.8044, 1.8044, 0.0]], "positions": [[0.0, 0.0, 0.0], [0.9022, 0.9022, 0.9022]]}, "struck_atom_of_the_primitive_cell": 1, "supercell_in_primitive_vectors": [[5, -2, -3], [3, 3, -2], [4, -2, 2]], "struck_atom_of_the_supercell": {"number": 1, "starts_at": [0.902, 0.902, 0.902]}, "supercell_after_the_kick_of_29.7_eV": {"symbols": ["B", "N", "B", "N", "B", "N", "B", "N", "B", "N", "B", "N", "B", "N", "B", "N", "B", "N", "B", "N", "B", "N", "B", "N", "B", "N", "B", "N", "B", "N", "B", "N", "B", "N", "B", "N", "B", "N", "B", "N", "B", "N", "B", "N", "B", "N", "B", "N", "B", "N", "B", "N", "B", "N", "B", "N", "B", "N", "B", "N", "B", "N", "B", "N", "B", "N", "B", "N", "B", "N", "B", "N", "B", "N", "B", "N", "B", "N", "B", "N", "B", "N", "B", "N", "B", "N", "B", "N", "B", "N", "B", "N", "B", "N", "B", "N", "B", "N", "B", "N", "B", "N", "B", "N", "B", "N", "B", "N", "B", "N", "B", "N", "B", "N", "B", "N", "B", "N", "B", "N", "B", "N", "B", "N", "B", "N", "B", "N", "B", "N", "B", "N", "B", "N", "B", "N", "B", "N", "B", "N", "B", "N", "B", "N", "B", "N", "B", "N", "B", "N", "B", "N", "B", "N", "B", "N", "B", "N", "B", "N", "B", "N", "B", "N", "B", "N", "B", "N", "B", "N", "B", "N", "B", "N", "B", "N", "B", "N", "B", "N", "B", "N", "B", "N"], "cell": [[-9.0221, 3.6089, 5.4133], [1.8044, 1.8044, 10.8266], [0.0, 10.8266, 3.6089]], "positions": [[-0.05, -0.05, -0.05], [3.86, 0.9, 0.9], [-0.05, 1.85, 1.86], [0.88, 2.7, 2.7], [0.0, 5.43, 1.79], [0.91, 6.32, 2.7], [-1.81, 1.81, 3.62], [-0.88, 2.7, 4.5], [0.0, 3.62, 3.61], [0.91, 4.51, 4.51], [0.0, 1.79, 5.42], [0.9, 2.7, 6.31], [-3.61, 3.63, 3.63], [-2.6, 4.52, 4.44], [-1.76, 5.41, 3.57], [-0.88, 6.32, 4.5], [0.0, 7.21, 3.61], [0.88, 8.1, 4.51], [-1.76, 3.59, 5.4], [-0.88, 4.51, 6.32], [0.01, 5.42, 5.41], [0.91, 6.32, 6.32], [0.01, 3.61, 7.22], [0.9, 4.51, 8.12], [-5.63, 3.59, 5.39], [-3.85, 4.51, 6.32], [-3.39, 5.44, 5.4], [-2.59, 6.39, 6.31], [-1.76, 7.25, 5.42], [-0.88, 8.15, 6.32], [0.0, 9.02, 5.42], [0.88, 9.93, 6.32], [-3.39, 3.59, 7.25], [-2.59, 4.5, 8.2], [-1.75, 5.43, 7.24], [-0.87, 6.33, 8.13], [0.02, 7.23, 7.22], [0.91, 8.13, 8.12], [-1.75, 3.61, 9.07], [-0.86, 4.51, 9.96], [0.01, 5.42, 9.03], [0.9, 6.32, 9.93], [0.01, 3.61, 10.85], [0.92, 4.5, 11.74], [-7.22, 5.5, 5.33], [-6.45, 6.38, 6.32], [-5.41, 7.21, 5.42], [-4.51, 8.11, 6.31], [-3.61, 9.02, 5.41], [-2.71, 9.92, 6.32], [-1.81, 10.83, 5.41], [-0.89, 11.72, 6.31], [-7.21, 3.53, 7.3], [-6.44, 4.52, 8.18], [-5.63, 5.43, 7.23], [-4.53, 6.28, 8.08], [-3.6, 7.2, 7.2], [-2.71, 8.12, 8.12], [-1.81, 9.02, 7.22], [-0.91, 9.92, 8.12], [-0.01, 10.82, 7.23], [0.88, 11.72, 8.14], [-5.41, 3.62, 9.01], [-4.51, 4.51, 9.92], [-3.6, 5.39, 9.0], [-2.71, 6.31, 9.92], [-1.8, 7.22, 9.02], [-0.9, 8.12, 9.93], [0.0, 9.02, 9.03], [0.91, 9.91, 9.92], [-3.61, 3.61, 10.82], [-2.71, 4.51, 11.73], [-1.8, 5.41, 10.83], [-0.9, 6.32, 11.73], [0.0, 7.23, 10.83], [0.9, 8.13, 11.73], [-1.81, 3.61, 12.64], [-0.9, 4.51, 13.54], [0.0, 5.42, 12.64], [0.93, 6.32, 13.51], [-7.27, 7.26, 7.21], [-6.33, 8.12, 8.11], [-5.41, 9.02, 7.22], [-4.51, 9.93, 8.12], [-3.61, 10.83, 7.22], [-2.71, 11.73, 8.12], [-7.27, 5.41, 9.06], [-6.33, 6.31, 9.92], [-5.42, 7.2, 9.01], [-4.52, 8.11, 9.92], [-3.61, 9.02, 9.02], [-2.71, 9.92, 9.92], [-1.81, 10.82, 9.03], [-0.88, 11.7, 9.93], [-5.41, 5.41, 10.82], [-4.51, 6.31, 11.73], [-3.61, 7.21, 10.82], [-2.71, 8.12, 11.73], [-1.81, 9.02, 10.83], [-0.91, 9.92, 11.73], [0.01, 10.81, 10.82], [0.9, 11.72, 11.72], [-3.61, 5.42, 12.64], [-2.71, 6.32, 13.54], [-1.81, 7.22, 12.64], [-0.9, 8.12, 13.53], [-0.01, 9.02, 12.63], [0.9, 9.92, 13.53], [-7.22, 10.83, 7.21], [-6.33, 11.73, 8.12], [-5.42, 12.65, 7.23], [-4.54, 13.57, 8.16], [-7.22, 9.02, 9.02], [-6.31, 9.93, 9.92], [-5.42, 10.83, 9.02], [-4.51, 11.74, 9.92], [-3.6, 12.65, 9.05], [-2.6, 13.46, 9.94], [-7.22, 7.22, 10.82], [-6.32, 8.12, 11.73], [-5.41, 9.02, 10.82], [-4.51, 9.92, 11.73], [-3.61, 10.83, 10.83], [-2.7, 11.72, 11.73], [-1.76, 12.59, 10.83], [-0.87, 13.52, 11.75], [-7.23, 5.41, 12.61], [-6.35, 6.32, 13.5], [-5.42, 7.22, 12.62], [-4.51, 8.12, 13.54], [-3.61, 9.02, 12.63], [-2.7, 9.92, 13.54], [-1.81, 10.82, 12.63], [-0.9, 11.73, 13.54], [0.0, 12.62, 12.63], [0.92, 13.53, 13.55], [-5.47, 5.42, 14.39], [-4.65, 6.31, 15.28], [-3.61, 7.21, 14.45], [-2.69, 8.09, 15.37], [-1.8, 9.01, 14.45], [-0.89, 9.93, 15.34], [-0.01, 10.82, 14.43], [0.91, 11.74, 15.34], [-7.27, 12.59, 9.03], [-6.45, 13.48, 9.92], [-7.22, 10.82, 10.83], [-6.31, 11.73, 11.73], [-5.41, 12.65, 10.82], [-4.49, 13.57, 11.7], [-7.22, 9.02, 12.63], [-6.31, 9.93, 13.53], [-5.41, 10.83, 12.63], [-4.51, 11.73, 13.53], [-3.6, 12.64, 12.62], [-2.69, 13.53, 13.54], [-7.23, 7.22, 14.42], [-6.35, 8.13, 15.33], [-5.41, 9.04, 14.42], [-4.51, 9.92, 15.33], [-3.6, 10.83, 14.43], [-2.7, 11.73, 15.34], [-1.81, 12.63, 14.44], [-0.9, 13.53, 15.35], [-7.21, 12.62, 12.64], [-6.31, 13.53, 13.53], [-7.21, 10.83, 14.44], [-6.31, 11.73, 15.33], [-5.41, 12.63, 14.43], [-4.51, 13.53, 15.34], [-7.23, 9.04, 16.24], [-6.34, 9.95, 17.13], [-5.41, 10.83, 16.23], [-4.51, 11.73, 17.14], [-3.61, 12.63, 16.24], [-2.71, 13.54, 17.15], [-7.22, 14.43, 14.44], [-6.32, 15.33, 15.33], [-7.22, 12.63, 16.24], [-6.32, 13.53, 17.14], [-5.41, 14.43, 16.24], [-4.53, 15.34, 17.14], [-7.23, 14.42, 18.03], [-6.35, 15.34, 18.95]]}}, "run_times": ["r²SCAN relaxation of the crystal's own cell in VASP (2 atoms): 31 s on 16 vCPUs (AMD EPYC).", "r²SCAN relaxation in VASP (184 atoms): 177 s on 32 vCPUs (Intel Xeon).", "a leg of a r²SCAN trajectory in VASP, 6 runs (184 atoms): 955 to 2,533 s each on 32 vCPUs (AMD EPYC, Intel Xeon).", "r²SCAN relaxation after a trajectory, in VASP (184 atoms): 303 s on 32 vCPUs (Intel Xeon).", "single points in VASP (r²SCAN, PBEsol, RPBE), 3 runs (184 atoms): 93 to 170 s each on 32 vCPUs (AMD EPYC, Intel Xeon).", "single point in VASP (r²SCAN), 7 runs (184 atoms): 122 to 239 s each on 32 vCPUs (AMD EPYC, Intel Xeon).", "single points in VASP (r²SCAN, HSE06), 3 runs (184 atoms): 382 to 481 s each on 32 vCPUs (AMD EPYC).", "r²SCAN single point in VASP, with Bader's charges by critic2 (184 atoms): 85 s on 32 vCPUs (AMD EPYC)."]}